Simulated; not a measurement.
{"formula": "CeRhIrGe2", "space_group": "P4/nmm", "property": "Mössbauer parameters", "of": {"nucleus": "193Ir"}, "method": {"name": "r²SCAN", "program": "dft", "known_error": "In our tests its isomer shifts missed 7 measured ones by 0.12 mm/s on average, of a range of 2.5, but none was in an alloy."}, "notes": ["The parameters are for atoms at rest. They are calculated with harder PAW data than usual. Velocities are for the γ ray of 73 keV.", "The hyperfine field rests on the calculated magnetic order, leaves out its orbital and dipolar parts, which can be as large, and isn't given as a value. It has hardly been tested at this nucleus, and may be several times off.", "The isomer shift is against Ir metal, from the density at the nucleus by a straight line that is fitted to the measured shifts of 7 sites. So few sites make the known error itself unsure, and five of them are complex ions, which we calculated in salts of our own choice. We have compared this nucleus's splitting with measurement in only one oxide, where they agreed.", "Spin–orbit coupling is left out, which can move the gradients at and beside Ce and Ir. In our tests it moved some heavy elements' by next to nothing, and Bi's in Bi₂Se₃ by over half.", "The remaining notes are on the crystal's structure and ground state.", "r²SCAN leaves the 4f electron of trivalent Ce at the Fermi level, which can make an insulator a metal. A partly filled 4f shell has several states in r²SCAN, and a calculation can end in one that is up to 0.1 eV per atom above the lowest.", "r²SCAN can give a metal moments that are too large, or that the real one lacks, and can choose the wrong order."], "caution": "Some of these results are doubtful; see the notes after them.", "structure": {"origin_choice": 2, "cell": {"a": 4.273, "c": 10.004}, "sites": [["Ce", "2c", 0.25, 0.25, 0.2573], ["Rh", "2a", 0.75, 0.25, 0], ["Ir", "2c", 0.25, 0.25, 0.6283], ["Ge", "2b", 0.75, 0.25, 0.5], ["Ge", "2c", 0.25, 0.25, 0.8718]], "relaxed_in": "r²SCAN", "starting_structure": "a guess, made by putting other elements into another crystal's structure, and relaxing or resizing it with learned potentials"}, "values": {"sites": {"Ir": {"isomer_shift_mm_per_s": 0.77, "quadrupole_splitting_mm_per_s": null, "contact_hyperfine_field_T": null}}}, "ground_state": {"method": "r²SCAN", "program": "dft", "energy_above_hull_meV_per_atom": 0, "magnetic_order": "antiferromagnetic", "kind_of_order_is_decided_in_this_method": false}, "notes_on_the_results": {"notes": ["At Ir the quadrupole splitting comes out as 0.45 mm/s in size. That isn't given as a value, since a coarser mesh of k-points changes it by 0.18 mm/s.", "At Ir the calculation gives a contact hyperfine field of size 4.8 T.", "The remaining notes are on the crystal's structure and ground state.", "The magnetic order is undecided, since the lowest states are too close to rank with confidence."]}, "run_times": {"this_property": ["r²SCAN single point with electric field gradients (20 atoms, 540 k-points, spin-polarised, 800 eV cutoff): 6.4 min on 32 vCPUs (AMD EPYC).", "r²SCAN single point with electric field gradients (20 atoms, 270 k-points, spin-polarised, 800 eV cutoff): 3.1 min on 16 vCPUs (AMD EPYC).", "Together these used 4.2 vCPU-hours."]}}